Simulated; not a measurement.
{"formula": "Na2Ag2PuTe4", "space_group": "C2/m", "property": "relaxed structure and formation energy", "method": {"name": "r²SCAN+rVV10", "program": "dft", "known_error": "On compounds of Pa to Cm in our tests, with or without rVV10, it missed over 50 measured formation enthalpies by 0.07 to 0.08 eV per atom and 147 volumes by 2.2% on average."}, "notes": ["A learned potential took the relaxation's first steps, and DFT finished it. No distortion of lower symmetry was looked for, except any that an order of spins or orbitals brings, so the crystal may be unstable against one.", "The values with spin–orbit coupling rest on a further run, with no atom moved and the spins started along c. All the others leave it out. With Pa to Cm we haven't tested the coupling's effect on the formation energy against measurement, and it can differ much between functionals and between programs.", "The hull is built from a list of measured and predicted phases of these elements, in the same method. Most of those were relaxed by a learned potential and then loosely by DFT, which in a few left the potential's cell as it was.", "In our tests the cohesive energies of 22 transition metals missed by 0.4 eV per atom on average, and a compound carries its elements' errors in proportion.", "In our tests the cohesive energies of Th to Cm missed by up to 1 eV per atom.", "The density takes Pu's mass number as 244.", "The states at the Fermi level are averaged over about 0.1 eV.", "A label such as Te1 counts that element's sites, in the structure's order.", "The formation energy is relative to bcc Na, fcc Ag, distorted δ-Pu (not its usual form, antiferromagnetic in r²SCAN+rVV10, unlike the real metal) and trigonal Te.", "Our list of phases has no other structure of this formula, so none was compared.", "A partly filled 5f shell has several states in r²SCAN, and a calculation can end in one that is up to 0.1 eV per atom above the lowest, with another gap and another ranking of the magnetic orders. In our tests, r²SCAN's volumes for metals with moments on plutonium ran from 6% too small to 10% too large.", "The moments on plutonium are the spins alone, without the orbital moment, which opposes the spin and is usually as large or larger. The real moments on plutonium, and their order, may be quite different, and in many such metals they vanish. With five 5f electrons plutonium's real moment is about 1 μB at most, and with six it is zero, so a larger spin here doesn't mean a larger real moment.", "Plutonium has no stable isotope, so this crystal is radioactive.", "DFT can miss strong correlation in the 5f bands of plutonium, so the real states at the Fermi level may be quite different.", "r²SCAN+rVV10 can give a metal moments that are too large, or that the real one lacks, and can choose the wrong order."], "values": {"formation_energy_eV_per_atom": -0.821, "energy_above_hull_meV_per_atom": 18, "cohesive_energy_eV_per_atom": 3.3, "band_gap_eV": 0.0, "states_at_fermi_level_per_eV_per_atom": 0.3, "unenhanced_sommerfeld_coefficient_mJ_per_K2_per_mol_of_atoms": 0.72, "density_g_per_cm3": 6.64, "volume_Å3_per_atom": 28.22, "magnetic_order": "antiferromagnetic", "kind_of_order_is_decided_in_this_method": true, "net_moment_μB_per_formula_unit": 0.0, "formation_energy_with_spin_orbit_eV_per_atom": -0.82, "band_gap_with_spin_orbit_eV": 0.0, "states_at_fermi_level_with_spin_orbit_per_eV_per_atom": 0.39, "dimensions_of_bonding": 3, "is_polar": false, "nearest_neighbours_Å": {"Ag–Te": 2.8, "Pu–Te": 3.07, "Na–Te": 3.21}, "neighbours": {"Na": "7 Te at 3.21 to 3.54 Å and 1 Ag at 3.52 Å", "Ag": "4 Te (1 at 2.80, 2 at 2.83 and 1 at 2.91 Å), 2 Ag at 2.94 Å, 1 Na at 3.52 Å and 2 Pu at 3.67 Å [AgTe₄ tetrahedron, angles 100 to 118°]", "Pu": "6 Te (4 at 3.07 and 2 at 3.11 Å) and 4 Ag at 3.67 Å [PuTe₆ octahedron, angles 84 to 96°]", "Te1": "3 Ag (2 at 2.83 and 1 at 2.91 Å), 1 Pu at 3.11 Å and 3 Na (2 at 3.21 and 1 at 3.46 Å)", "Te2": "1 Ag at 2.80 Å, 2 Pu at 3.07 Å and 4 Na (2 at 3.34 and 2 at 3.54 Å)"}, "shortest_distances_of_other_pairs_Å": {"Na–Na": 3.75}, "lowest_mixture_of_other_formulas": [{"formula": "NaAgTe", "space_group": "P4/nmm", "share_of_atoms": 0.444, "formation_energy_eV_per_atom": -0.638, "structure_is_by_analogy": true}, {"formula": "NaPuTe2", "space_group": "R-3m", "share_of_atoms": 0.296, "formation_energy_eV_per_atom": -1.364, "structure_is_from": "Alexandria"}, {"formula": "PuTe3", "space_group": "Cmcm", "share_of_atoms": 0.148, "formation_energy_eV_per_atom": -0.963, "structure_is_from": "the Materials Project"}, {"formula": "Ag2Te", "space_group": "P2_1/c", "share_of_atoms": 0.111, "formation_energy_eV_per_atom": -0.081, "structure_is_from": "the Materials Project"}], "energy_above_that_mixture_meV_per_atom": 18}, "structure": {"cell": {"a": 15.746, "b": 4.362, "c": 8.084, "beta": 113.81}, "sites": [["Na", "4i", 0.129, 0, 0.5716], ["Ag", "4i", 0.3131, 0, 0.0024], ["Pu", "2a", 0, 0, 0], ["Te", "4i", 0.2125, 0, 0.236], ["Te", "4i", 0.4963, 0, 0.2635]], "relaxed_in": "r²SCAN+rVV10", "before_relaxation": {"source": "a calculated one from the Alexandria database", "space_group": "C2/m", "cell": {"a": 15.983, "b": 4.399, "c": 8.167, "beta": 114.18}, "sites": [["Na", "4i", 0.1297, 0, 0.5799], ["Ag", "4i", 0.3159, 0, 0.0089], ["Pu", "2a", 0, 0, 0], ["Te", "4i", 0.2101, 0, 0.2309], ["Te", "4i", 0.4995, 0, 0.2636]]}}, "notes_on_the_results": {"notes": ["Through its 7 Te, Na shares faces with 3 Na and 1 Pu, edges with 4 Na, 3 Ag and 1 Pu, and corners with 7 Ag and 6 Pu. Through its 4 Te, Ag shares edges with 3 Na, 2 Ag and 2 Pu, and corners with 7 Na, 2 Ag (Ag–Te–Ag 101°) and 1 Pu. Through its 6 Te, Pu shares faces with 2 Na, edges with 2 Na, 4 Ag and 2 Pu, and corners with 12 Na and 2 Ag."]}, "run_times": {"relaxation_and_ground_state": ["The learned potential PET-OMat, first guess at the structure, which DFT may not use (9 atoms): 9 s on 4 vCPUs (AMD EPYC).", "r²SCAN+rVV10 single point (9 atoms, 48 k-points, spin-polarised): 81 s on 4 vCPUs (Intel Xeon).", "r²SCAN+rVV10 single point, 14 runs (spin-polarised): from 32 s (9 atoms, 200 k-points, light settings) to 6.1 min (36 atoms, 50 k-points, light settings) on 16 vCPUs, summing to 23 min.", "r²SCAN+rVV10 relaxation, 2 runs (spin-polarised): 5.3 min (9 atoms, 160 k-points, 8 steps) and 10 min (18 atoms, 225 k-points, 5 steps) on 16 vCPUs (Intel Xeon).", "r²SCAN+rVV10 single point with band energies (18 atoms, 225 k-points, bands at 125 k-points, spin-polarised): 5.0 min on 16 vCPUs (Intel Xeon).", "r²SCAN+rVV10 single point with density of states (18 atoms, 48 k-points, 384-point k-mesh for the density of states, spin-polarised): 2.4 min on 16 vCPUs (Intel Xeon).", "r²SCAN+rVV10+SOC single point with density of states (18 atoms, 48 k-points, 384-point k-mesh for the density of states): 25 min on 16 vCPUs (Intel Xeon).", "Together these used 19 vCPU-hours."]}}